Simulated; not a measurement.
{"formula": "NiPt2Ag", "space_group": "R-3m", "property": "magnetocrystalline anisotropy and orbital moments", "method": {"name": "r²SCAN with spin–orbit coupling, in the projected form, by second variation, summed by tetrahedra", "program": "dft", "known_error": "On 20 ferromagnetic metals in our tests, given their measured structures and orders, it had the measured easy direction for 16 and the anisotropy constant within a factor of two for 10, but another order can reverse its sign. r²SCAN has no unique form for spins that can tilt. On 60 random magnets with small cells, in the DFT code but with smearing, older PAW data and coarser k-meshes, the spin–orbit part in its multicollinear form, which we trust less, differed from the projected form's by a median of 21%, and had the other sign for 6. In the projected form, second variation came within 10% of self-consistent runs for 56 of the 58 of those that had both."}, "notes": ["The anisotropy field is 2K/M, the magnetic hardness is √(K/μ₀M²), and the bound on the energy product is for a coercivity as large as that field.", "With so heavy an element, second variation can be a third off a self-consistent result.", "The anisotropy is for 0 K, and includes the dipolar energy. We haven't tested the orbital moments against measurements.", "The remaining notes are on the crystal's structure and ground state.", "r²SCAN can give a metal moments that are too large, or that the real one lacks, and can choose the wrong order."], "values": {"anisotropy_constant_MJ_per_m3": 2.13, "anisotropy_energy_meV_per_magnetic_atom": 0.79, "easy_axis": "c", "direction_is_clear_of_the_k_point_error": true, "anisotropy_field_T": 20, "magnetic_hardness_parameter": 6.15, "bound_on_the_energy_product_kJ_per_m3": 14, "spin_magnetisation_T": 0.27, "orbital_moments_μB": {"spins along c": {"Ni": 0.045, "Pt": 0.029}, "spins along a": {"Ni": 0.008, "Pt": 0.059}}}, "structure": {"cell": {"a": 2.765, "c": 26.797}, "sites": [["Ni", "3a", 0, 0, 0], ["Pt", "6c", 0, 0, 0.2573], ["Ag", "3b", 0, 0, 0.5]], "relaxed_in": "r²SCAN", "starting_structure": "a calculated one from the Alexandria database"}, "ground_state": {"method": "r²SCAN", "program": "dft", "energy_above_hull_meV_per_atom": 20, "magnetic_order": "ferromagnetic"}, "notes_on_the_results": {"notes": ["Spin–orbit coupling is added to the collinear state by second variation. In r²SCAN the spin moments within atomic spheres are Ni 1.11, Pt 0.17 μB.", "The easy axis is c. Spins at right angles to it, along a, cost 0.79 meV per magnetic atom more, so K = 2.13 MJ/m³, to within about 0.41 from the k-points and how they are summed.", "In meV per magnetic atom, the energy along a less that along c is made of +0.88 from spin–orbit coupling in second variation with smearing, −0.08 from removing the smearing and −0.01 from the dipolar fields between the atoms (without a sample's shape). Half the change in each element's spin–orbit energy is Ni +0.42, Pt +0.27, Ag −0.03. That splits what two elements cause together equally between them, and would add up to the first part if second order were exact.", "Orbital moments are means over a site's atoms, projected on orthogonalised (Löwdin) atomic orbitals, in second variation, and positive where parallel to the atom's spin.", "The dipolar part is summed over the spin density of the run without spin–orbit coupling. It leaves out each atom's field on itself, taking an atom to be all the points that lie nearest to it.", "In its projected form, r²SCAN sees the spin density only along the direction that is being tested, so a tilt of the spins away from that direction has no exchange field.", "The finest k-mesh has 21,168 points. The directions' energies are summed on it by tetrahedra, which have no smearing but converge more slowly with the k-mesh. The density, the spin and orbital moments and the elements' shares have a Gaussian smearing of 0.1 eV. The PAW data and the cutoff, of 627 eV, are the defaults of the DFT code."]}, "run_times": {"this_property": ["r²SCAN single point (4 atoms, 784 k-points, spin-polarised): 11 s on 4 vCPUs (Intel Xeon).", "NumPy and SciPy, dipolar sum over the spin density: 1 s on 4 vCPUs (Intel Xeon).", "r²SCAN single point with force-theorem magnetic anisotropy, continued from the converged state, 2 runs (4 atoms, 784 k-points, spin-polarised): 77 s (6,272-point k-mesh for the non-self-consistent bands) and 3.2 min (21,168-point k-mesh for the non-self-consistent bands) on 4 vCPUs (Intel Xeon).", "Together these used 19 vCPU-minutes."]}}